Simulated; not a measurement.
{"formula": "Y4AsTe3", "space_group": "I4/mmm", "property": "electric field gradients and quadrupole couplings", "method": {"name": "r²SCAN+rVV10", "program": "dft", "known_error": "In our tests on 74 crystals, 83 quadrupole couplings of various elements lay typically 10% from the measured ones, and within 25% four times in five, though small ones can be far off."}, "notes": ["The gradients are for atoms at rest. Vzz is the tensor's principal value of largest size. A coupling is the size of eQVzz/h, for the isotope's tabulated quadrupole moment Q (Stone, IAEA, INDC(NDS)-0833, 2021). A site's number counts its element's sites in the structure's order.", "Spin–orbit coupling is left out, which can move the gradients at and beside Te. In our tests it moved some heavy elements' by next to nothing, and Bi's in Bi₂Se₃ by over half."], "caution": "Some of these results are doubtful; see the notes after them.", "structure": {"cell": {"a": 6.053, "c": 12.185}, "sites": [["Y", "4c", 0, 0.5, 0], ["Y", "4e", 0, 0, 0.2285], ["As", "2a", 0, 0, 0], ["Te", "2b", 0, 0, 0.5], ["Te", "4d", 0, 0.5, 0.25]], "relaxed_in": "r²SCAN+rVV10", "starting_structure": "a calculated one from the Alexandria database"}, "values": {"sites": {"Y1": {"Vzz_1e21_V_per_m2": -2.49, "asymmetry": 0.04}, "Y2": {"Vzz_1e21_V_per_m2": -1.44, "asymmetry": 0.0}, "As": {"Vzz_1e21_V_per_m2": -7.62, "asymmetry": 0.0, "Vzz_axis": "along c (towards a neighbouring Y)", "isotope": "75As", "quadrupole_coupling_size_MHz": 57.3, "highest_NQR_line_MHz": 28.7}, "Te1": {"Vzz_1e21_V_per_m2": 7.95, "asymmetry": 0.0}, "Te2": {"Vzz_1e21_V_per_m2": -0.24, "asymmetry": 0.0}}}, "ground_state": {"method": "r²SCAN+rVV10", "program": "dft", "energy_above_hull_meV_per_atom": 56, "magnetic_order": "none"}, "notes_on_the_results": {"notes": ["By Löwdin's projections, As's p orbital along the axis of Vzz holds 1.38 electrons, and the two across it 1.34 each on average. These counts move charge from anions to cations, so they compare only between sites with like neighbours, and to about 0.03 electron. In our tests an imbalance of under 0.2 electron followed the gradient poorly.", "At Y1, Y2, Te1 and Te2, a coarser mesh of k-points may change the gradient by up to a quarter, or by 0.04 × 10²¹ V/m² where it is small.", "The remaining notes are on the crystal's structure and ground state.", "Another structure of this formula, one from Alexandria in space group Cmmm, lies 38 meV per atom below the crystal."]}, "run_times": {"this_property": ["r²SCAN+rVV10 single point with electric field gradients, 2 runs (8 atoms): 6 s (864 k-points) and 9 s (2,025 k-points) on 16 vCPUs (AMD EPYC).", "r²SCAN+rVV10 single point (8 atoms, 392 k-points): 32 s on 4 vCPUs (Intel Xeon).", "Together these used 6.1 vCPU-minutes."]}}